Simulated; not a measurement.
{"formula": "BaAgSb", "space_group": "P-6m2", "property": "spin–orbit splittings at the band edges", "method": {"name": "r²SCAN with spin–orbit coupling", "program": "dft", "known_error": "In our tests on 11 semiconductors with no atom heavier than tellurium, r²SCAN's split-off energies were typically 5% under the measured ones (in Carrier and Wei, arXiv:cond-mat/0403409), while its gaps are usually too narrow, and its spin splittings have had only one test against measurement (Sakano et al., arXiv:1205.3005)."}, "notes": ["The bands, and so the gap, were made self-consistent with spin–orbit coupling, with no atom moved.", "The remaining notes are on the crystal's structure and ground state.", "With spin–orbit coupling a gap in r²SCAN+rVV10 is usually too narrow, so it needn't be nearer the real one than the gap without."], "caution": "Some of these results are doubtful; see the notes after them.", "values": {"r²SCAN_gap_without_the_coupling_eV": 0.3, "r²SCAN_gap_with_the_coupling_eV": 0.15, "valence_top_at": "A", "conduction_bottom_at": "M", "valence_spin_splitting_meV": 0, "valence_spin_splitting_coefficient_α_eV_Å": "under 0.05", "conduction_spin_splitting_meV": 0, "conduction_spin_splitting_coefficient_α_eV_Å": 0.05}, "structure": {"cell": {"a": 4.827, "c": 13.933}, "sites": [["Ba", "1a", 0, 0, 0], ["Ba", "2g", 0, 0, 0.3345], ["Ag", "1d", "1/3", "2/3", 0.5], ["Ag", "2i", "2/3", "1/3", 0.167], ["Sb", "1f", "2/3", "1/3", 0.5], ["Sb", "2h", "1/3", "2/3", 0.1696]], "relaxed_in": "r²SCAN+rVV10", "starting_structure": "a calculated one from the Alexandria database"}, "ground_state": {"method": "r²SCAN+rVV10", "program": "dft", "energy_above_hull_meV_per_atom": 11, "magnetic_order": "none"}, "notes_on_the_results": {"notes": ["In so narrow a gap the coupling may have inverted the bands, which this calculation doesn't check.", "r²SCAN's gap with the coupling, 0.15 eV, is well under HSE06's with spin–orbit coupling, 0.35, which can make the spin splittings many times too large.", "Without the coupling, neither edge is a threefold level that lies clear of the other bands, so no split-off energy is given.", "Spins at the valence edge: the band's two branches lie within 1 meV of each other. Near A they have no splitting that is linear in k, or one with a coefficient under 0.05 eV Å. The fit gives about 0.028, which is too small to be resolved here.", "Spins at the conduction edge: the band's two branches lie within 1 meV of each other. Near M they part by 2αk, with a linear coefficient α of 0.05 eV Å along [0 1 0] and next to nothing across it. The spins keep mostly to one axis, along [0 0 1]. Their component along it makes up 100% of their squared length, with each direction of k weighted by its splitting squared. Rashba's pattern makes up 48% of the spins' squared length, with the same weights.", "The remaining notes are on the crystal's structure and ground state.", "The crystal lies 11 meV per atom above another structure of this formula, one from the Materials Project in space group P6_3/mmc.", "In r²SCAN+rVV10, a gap as narrow as this crystal's is often half the real one, or less."]}, "run_times": {"this_property": ["r²SCAN single point, 2 runs (9 atoms): 8 s (50 k-points) and 13 s (192 k-points) on 4 vCPUs (AMD EPYC).", "r²SCAN single point with band energies, 2 runs (9 atoms, 147 k-points): 15 s (bands at 19 k-points) and 27 s (bands at 64 k-points) on 4 vCPUs (AMD EPYC).", "r²SCAN+SOC single point with band energies (9 atoms, 72 k-points, with a search for the band edges over many further k-points): 38 s on 16 vCPUs (AMD EPYC).", "Together these used 14 vCPU-minutes."]}}